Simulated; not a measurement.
{"formula": "BaBiO(AsO4)", "space_group": "P-1", "property": "refractive index and optical absorption", "method": {"name": "r²SCAN by independent particles, moved to HSE06's gap, without excitons, local fields, phonons or spin–orbit coupling", "program": "dft", "known_error": "In our tests on 54 crystals with direct gaps over 1.2 eV, it missed the refractive index measured below the gap by 3% on average, while Abbe numbers were about a quarter too high, and absorption near the edge was often only half the measured."}, "notes": ["If p, d or f levels of Bi form a band edge, spin–orbit coupling mixes them, which can brighten a weak or forbidden transition, though not one that parity forbids, and can shrink the spread between polarisations.", "The onsets share the error of HSE06's gap. In our tests on 56 compounds of Tl, Pb or Bi, HSE06 without spin–orbit coupling missed the measured gap by 0.5 eV on average, and was usually too wide.", "Coordinates of k are in the reciprocal axes of the conventional cell.", "The remaining notes are on the crystal's structure and ground state.", "With spin–orbit coupling a gap in r²SCAN is usually too narrow, so it needn't be nearer the real one than the gap without."], "caution": "Some of these results are doubtful; see the notes after them.", "values": {"refractive_index_at_long_wavelengths": 1.9, "electronic_permittivity": 3.59, "refractive_index_at_589_nm": 1.94, "refractive_index_at_589_nm_by_polarisation": {"at 35° from c": 1.91, "nearly perpendicular to the ac plane": 1.93, "at 48° from a": 1.97}, "birefringence_at_long_wavelengths": 0.05, "birefringence_at_589_nm": 0.057, "abbe_number": 31, "onset_of_direct_absorption_at_1_per_μm_eV": 4.95, "onset_above_band_gap_eV": 0.2, "onset_of_direct_absorption_at_10_per_μm_eV": 5.19, "direct_absorption_at_589_nm_per_μm": 0, "efficiency_of_an_ideal_solar_cell_0.5_μm_thick_by_direct_absorption_percent": 0.0}, "structure": {"cell": {"a": 6.257, "b": 7.193, "c": 7.257, "alpha": 106.93, "beta": 103.16, "gamma": 108.85}, "sites": [["Ba", "2i", 0.1871, 0.3371, 0.1311], ["Bi", "2i", 0.3872, 0.9521, 0.7444], ["As", "2i", 0.1777, 0.3537, 0.6523], ["O", "2i", 0.0229, 0.6374, 0.2312], ["O", "2i", 0.0423, 0.178, 0.4032], ["O", "2i", 0.2746, 0.9672, 0.9954], ["O", "2i", 0.3414, 0.5939, 0.6507], ["O", "2i", 0.3867, 0.294, 0.7913]], "relaxed_in": "r²SCAN", "starting_structure": "a guess, made by putting other elements into another crystal's structure, and relaxing or resizing it with learned potentials"}, "ground_state": {"method": "r²SCAN", "program": "dft", "energy_above_hull_meV_per_atom": 2, "magnetic_order": "none"}, "notes_on_the_results": {"notes": ["Every transition is moved up by 0.74 eV, which makes the least direct gap 4.75 eV, as in HSE06. That is also its band gap.", "The transition across r²SCAN's least direct gap, at the zone-boundary point k = (0.5, −0.5, 0), is forbidden or nearly so: its Kane energy 2|p|²/m is under 0.01 eV. The first transition at that point whose mean Kane energy is 1 eV or more lies 0.57 eV higher.", "Some polarisation reaches 1 per μm at 4.87 eV, and at 5.10 eV all of them do, a spread of 0.23 eV. The first polarisation lies at 44° from b and the last at 15° from c, 75° apart.", "Up to 12 eV, the mean ε₂, smoothed, has peaks of 3.2 at 5.8 eV, 4.2 at 7.0 eV and 3.1 at 10.2 eV.", "Spin–orbit coupling, which is left out, narrows the least direct gap by 0.34 eV, and may move the onsets by as much.", "The remaining notes are on the crystal's structure and ground state.", "Without spin–orbit coupling, a wide gap in r²SCAN of an oxide of Bi is typically within about 10% of the measured edge of absorption."]}, "run_times": {"this_property": ["HSE06 single point with band energies (16 atoms, 3×3×3 k-mesh, bands at 7 k-points): 24 s on 16 vCPUs (AMD EPYC).", "r²SCAN single point with independent-particle optics, 2 runs (16 atoms, 80 k-points): 13 s (1 k-point for the optics, 41 empty bands) and 3.2 min (66 empty bands) on 16 vCPUs (AMD EPYC).", "Together these used 61 vCPU-minutes."]}}